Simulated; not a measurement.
{"formula": "La5Mg4Ga", "space_group": "P4/mmm", "property": "electron–phonon coupling and superconductivity", "method": {"name": "An attempt at harmonic phonons and their coupling to the electrons by linear response in r²SCAN, without spin–orbit coupling, and then at the isotropic Eliashberg equations, with an assumed μ* of 0.13, the conventional value (arXiv:cond-mat/9604124), which we take at the phonons' root mean square energy", "program": "dft", "known_error": "In our tests on 39 superconductors it gave 0.3 to 5.5 times the measured transition temperature, and typically 1.3 times, on 20 its λ was typically 1.5 times the value inferred from experiment, and a few metals that hardly superconduct, or don't, got transitions of up to 12 K."}, "notes": ["Spin fluctuations are left out, and if they are strong here they would lower the transition, or remove it."], "caution": "Some of these results are doubtful; see the notes after them.", "structure": {"cell": {"a": 3.906, "c": 20.061}, "sites": [["La", "1a", 0, 0, 0], ["La", "2g", 0, 0, 0.2048], ["La", "2g", 0, 0, 0.4133], ["Mg", "2h", 0.5, 0.5, 0.1023], ["Mg", "2h", 0.5, 0.5, 0.3057], ["Ga", "1d", 0.5, 0.5, 0.5]], "relaxed_in": "r²SCAN", "starting_structure": "a calculated one from the Alexandria database"}, "values": {"electron_phonon_coupling_lambda": null, "superconducting_temperature_K": null}, "ground_state": {"method": "r²SCAN", "program": "dft", "energy_above_hull_meV_per_atom": 23, "magnetic_order": "ferrimagnetic", "kind_of_order_is_decided_in_this_method": false}, "notes_on_the_results": {"notes": ["No value is given. The ground state has moments, which a run in PBEsol didn't keep, and this calculation is of the crystal without them.", "The run's numbers follow all the same. They may be far off.", "The DFT code relaxed the crystal again in r²SCAN, where its volume is 0.3% smaller. Linear response gave its harmonic phonons and their coupling to the electrons, on a mesh that stands for a supercell 12 Å wide. The electrons' smearing of 0.4 eV, with which the phonons were calculated, can hide a weak charge-density wave. For the sums over the Fermi surface, the phonons and their coupling were interpolated onto a much denser mesh.", "Coupling: λ = 0.77, with 1.02 states per eV per atom at r²SCAN's Fermi level. The phonons that couple have a logarithmic mean of 8.1 meV and a root mean square of 11.8 meV, so λ⟨ω²⟩ = 107 meV². That product goes inversely as the mass of the atoms that move, so it weighs light atoms most, and compares the strength of scattering only between crystals of like masses. The highest phonon is 25.3 meV.", "Phonons under 7.5 meV give half of λ. By wavevector, the 46% of the zone that couples most strongly gives half. The three lowest of the 30 branches give 32%. By the atoms that move, La gives 0.51, Mg gives 0.18 and Ga gives 0.08.", "Transition: the isotropic Eliashberg equations give 2.9 K with an assumed repulsion of μ* = 0.13 at the phonons' root mean square energy, 3.8 K with 0.10 and 2.1 K with 0.16. McMillan's formula gives 3.2 K, and Allen and Dynes's 3.4 K.", "The anisotropic equations, which let the gap vary over the Fermi surface as it can in a clean crystal, and follow the density of states away from the Fermi level, give 3.0 K. At a quarter of that temperature, the middle 90% of the states at the Fermi level have gaps of 0.37 to 0.56 meV, a spread of 41% of their mean.", "The coupling makes the electrons 1 + λ = 1.77 times as heavy, and with that their heat capacity over the temperature is γ = 42.50 mJ/(mol K²) per formula unit. The bands alone give a plasma energy of E = 2.5 eV and a Fermi speed of v = 0.26 × 10⁶ m/s, in the mean over directions. Without defects, the London penetration depth is then ħc√(1 + λ)/E = 107 nm. Mitrović's fit gives a superconducting gap of Δ = 0.456 meV for the isotropic transition, and so a coherence length of ħv/(πΔ(1 + λ)) = 68.4 nm.", "With an eighth of the points on the mesh for the Fermi surface, λ comes out within 1%, and the transition within 0.1 K. The full mesh's density of states is within 3% of the converged one. The phonons' own mesh wasn't refined. The phonons were calculated directly at none of the wavevectors that would double the primitive cell, so an instability there could be missed.", "The remaining notes are on the crystal's structure and ground state.", "The magnetic order is undecided, since a rougher run with opposed spins, which are slight within the atomic spheres, ended near or below parallel spins and wasn't followed up. DFT often gives a metal weak moments that the real one lacks, so this one's may not be real."]}, "run_times": {"this_property": ["r²SCAN single point, 2 runs (10 atoms): 7 s (32 k-points) and 29 s (324 k-points) on 4 vCPUs (Intel Xeon).", "r²SCAN relaxation (10 atoms, 128 k-points, 5 steps): 8 s on 16 vCPUs (Intel Xeon).", "r²SCAN DFPT electron–phonon coupling with its ground state, Boltzmann resistivity and Eliashberg equations (10 atoms, 243 k-points, 9-point q-mesh, 4,608-point fine k- and q-mesh): 33 min on 60 vCPUs (Intel Xeon).", "Together these used 33 vCPU-hours."]}}